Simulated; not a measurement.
{"formula": "NaTl3MnCl6", "space_group": "R-3c", "property": "a calculation that gave no result", "of": {"calculation": "magnetocrystalline anisotropy", "settings": {"functional": "r2SCAN", "self-consistent": false}}, "method": {"name": "magnetocrystalline anisotropy, for the crystal as relaxed in r²SCAN+U+rVV10 (U = 1.7 eV on Mn)", "program": "dft"}, "notes": ["The remaining notes are on the crystal's structure and ground state.", "In our tests on five chlorides and bromides, the gap in r²SCAN with a U was up to 1.5 eV too narrow.", "With spin–orbit coupling a gap in r²SCAN+U+rVV10 is usually too narrow, so it needn't be nearer the real one than the gap without.", "r²SCAN+U+rVV10 can choose the wrong magnetic order, or give one to a crystal that really has none."], "caution": "The crystal's structure or ground state is in some doubt; see the notes after the results.", "structure": {"cell": {"a": 12.15, "c": 13.822}, "sites": [["Na", "6a", 0, 0, 0.25], ["Tl", "18e", 0.3778, 0, 0.25], ["Mn", "6b", 0, 0, 0], ["Cl", "36f", 0.0278, 0.1797, 0.389]], "relaxed_in": "r²SCAN+U+rVV10 (U = 1.7 eV on Mn)", "starting_structure": "a guess, made by putting other elements into another crystal's structure, and relaxing or resizing it with learned potentials"}, "ground_state": {"method": "r²SCAN+U+rVV10", "program": "dft", "energy_above_hull_meV_per_atom": 6, "magnetic_order": "antiferromagnetic", "kind_of_order_is_decided_in_this_method": false}, "notes_on_the_results": {"notes": ["The anisotropy is not settled, since the spins' response to spin–orbit coupling comes out unstable in second variation. Self-consistent runs, which don't need that response, weren't made. An unstable response may be the method's fault, or the calculated collinear order may be no minimum.", "The remaining notes are on the crystal's structure and ground state.", "The magnetic order is undecided, since the lowest states are too close to rank with confidence.", "The gap depends on the order: in r²SCAN+U+rVV10 and on the same k-points, another state, with a net moment of 5.0 μB per formula unit, has a gap that is 0.09 eV narrower."]}, "run_times": {"this_calculation": ["r²SCAN single point with force-theorem magnetic anisotropy, stopped by an error, 3 runs (22 atoms, 3×3×3 k-mesh, spin-polarised): 29 to 83 s each on 16 vCPUs, summing to 3.2 min.", "r²SCAN single point (22 atoms, 3×3×3 k-mesh, spin-polarised): 17 s on 16 vCPUs (Intel Xeon).", "pymatgen, Ewald sums of magnetic dipoles: 2 s on 4 vCPUs (AMD EPYC).", "Together these used 56 vCPU-minutes."]}}